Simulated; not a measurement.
{"formula": "Bi2GeO5", "space_group": "C2/c", "property": "refractive index and optical absorption", "method": {"name": "r²SCAN with spin–orbit coupling, by independent particles, with the shift that would give HSE06's gap without the coupling, and without excitons, local fields or phonons", "program": "dft", "known_error": "In our tests it missed 15 measured gaps of compounds of Tl, Pb or Bi by 0.4 eV on average, mostly too low, and eight refractive indices were 4% too high."}, "notes": ["Each transition is smeared by 0.1 eV, which limits how well an onset is placed.", "The remaining notes are on the crystal's structure and ground state.", "With spin–orbit coupling a gap in r²SCAN is usually too narrow, so it needn't be nearer the real one than the gap without."], "caution": "The crystal's structure or ground state is in some doubt; see the notes after the results.", "structure": {"cell": {"a": 15.097, "b": 7.027, "c": 11.242, "beta": 122.27}, "sites": [["Bi", "8f", 0.0461, 0.2442, 0.4911], ["Bi", "8f", 0.1431, 0.1114, 0.8463], ["Ge", "8f", 0.1825, 0.4088, 0.3141], ["O", "8f", 0.0239, 0.086, 0.9079], ["O", "8f", 0.0883, 0.5072, 0.1515], ["O", "8f", 0.1263, 0.2017, 0.3339], ["O", "8f", 0.1982, 0.1339, 0.6727], ["O", "8f", 0.2046, 0.4357, 0.9504]], "relaxed_in": "r²SCAN", "starting_structure": "a calculated one from the Alexandria database"}, "values": {"refractive_index_at_long_wavelengths": 2.21, "electronic_permittivity": 4.88, "refractive_index_at_589_nm": 2.31, "refractive_index_at_589_nm_by_polarisation": {"at 47° from a": 2.29, "along b": 2.3, "at 15° from c": 2.35}, "birefringence_at_long_wavelengths": 0.039, "birefringence_at_589_nm": 0.056, "abbe_number": 15, "onset_of_direct_absorption_at_1_per_μm_eV": 3.48, "onset_above_band_gap_eV": 0.05, "onset_of_direct_absorption_at_10_per_μm_eV": 3.75, "direct_absorption_at_589_nm_per_μm": 0, "efficiency_of_an_ideal_solar_cell_0.5_μm_thick_by_direct_absorption_percent": 1.3}, "ground_state": {"method": "r²SCAN", "program": "dft", "energy_above_hull_meV_per_atom": 51, "magnetic_order": "none"}, "notes_on_the_results": {"notes": ["Every transition is moved up by 0.72 eV, which without the coupling would make the least direct gap 3.86 eV, as in HSE06. The coupling narrows r²SCAN's least direct gap by 0.40 eV, to 2.74 eV, which the shift makes 3.46 eV. It narrows r²SCAN's band gap by 0.40 eV, and the same change turns the 3.83 eV in HSE06 into 3.43 eV.", "Some polarisation reaches 1 per μm at 3.46 eV, and at 3.55 eV all of them do, a spread of 0.08 eV. The first polarisation lies along b and the last at 58° from a, 90° apart.", "Up to 10 eV, the mean ε₂, smoothed by 0.1 eV, has a peak of 5.9 at 5.9 eV.", "Without the coupling, by the same functional and shift, absorption would reach 1 per μm at 3.92 eV, which is 0.09 eV above its band gap of 3.83 eV; the spread between polarisations would be 0.19 eV; the index at 589 nm would be 2.22; the Abbe number would be 20.5; a film's efficiency would be 0.1%.", "The remaining notes are on the crystal's structure and ground state.", "Another structure of this formula, one from the Materials Project in space group Cmc2_1, lies 43 meV per atom below the crystal.", "The ground state's band edges weren't searched for again with spin–orbit coupling, so its gap with that may be too wide.", "Without spin–orbit coupling, a wide gap in r²SCAN of an oxide of Bi is typically within about 10% of the measured edge of absorption."]}, "run_times": {"this_property": ["r²SCAN single point (32 atoms, 24 k-points): 22 s on 4 vCPUs (AMD EPYC).", "HSE06 single point with band energies (32 atoms, 12 k-points, bands at 5 k-points): 50 s on 16 vCPUs (AMD EPYC).", "r²SCAN+SOC single point with band energies (32 atoms, 24 k-points, with a search for the band edges over many further k-points): 38 s on 16 vCPUs (AMD EPYC).", "r²SCAN+SOC single point with independent-particle optics (32 atoms, 45 k-points, 360-point k-mesh for the optics, 208 empty bands): 58 min on 32 vCPUs (AMD EPYC).", "r²SCAN single point with independent-particle optics, 2 runs (32 atoms, 45 k-points, 104 empty bands): 3.5 min (360-point k-mesh for the optics) and 6.2 min (k·p interpolation between the k-points) on 16 vCPUs (AMD EPYC).", "Together these used 34 vCPU-hours."]}}